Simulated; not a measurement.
{"material": "amorphous Ge₂₆Se₇₄", "family": "infrared chalcogenide glasses", "design": {"base": "Se", "second": "Ge", "second_percent": 26, "third": null, "third_percent": 0, "fourth": null, "fourth_percent": 0}, "nominal_atomic_percent": {"Ge": 26.0, "Se": 74.0}, "method": "One cell of this glass, which learned potentials quenched from the melt and DFT then relaxed. One cell's values scatter about the glass's. The melts were cooled under a load, which was chosen to bring six trial glasses near their measured densities. So fast a quench leaves more disorder than a real glass has, and the composition may really crystallise or unmix. VASP then calculated the cells in r²SCAN+rVV10 at one k-point, without spin. A cell counts as relaxed if no force is over 0.15 eV/Å. A learned potential proposes how the ions follow a strain or a field, and directions in which it slides are pinned. That can leave one cell's modulus a fifth too high. The moduli are Voigt's averages, an upper bound. Neighbours are counted within 0.4 Å of the sum of their covalent radii but not across four-membered rings, and their means are over the atoms. The mean bond length averages each kind of bond's median. The formation energy is from the elements' crystals and molecules, whose runs had their own cutoff and k-meshes, with no correction. The electrons' responses are plain r²SCAN's. The spectrum is of independent electrons on a finer mesh, with the empty bands raised by HSE06's shift. Tauc's line is fitted where α is 100,000 to 400,000 per cm. The index is at 1550 nm, from that spectrum alone. The index leaves out the defects' absorption, below the Tauc gap or under 0.25 eV in r²SCAN. A nearly gapless cell's index can be a fifth from the others'.", "check_against_measurements": {"summary": "Against measurements on chalcogenide films and glasses, this method's mean error, and its root-mean-square error in a change, were: density 3% low and 4% (32 cases, and 1 with no value); Young's modulus 14% low and 20% (32 cases); index 7% high and 11% (18 cases); dielectric constant κ 4% high and 24% (8 cases, and 2 with no value); Tauc gap 22% low and 29% (27 cases). Over amorphous materials of all sorts, they were 1% high and 2% for 50 bond lengths, and 1% high and 13% for 53 coordination numbers. Between like materials the Tauc gap did no better than predicting no change. There were too few cases to judge dielectric constant κ. No formation energy or thermal conductivity was compared.", "properties": {"density": {"bar": "met", "least_change_taken_as_resolved": "10%"}, "Young's modulus": {"bar": "missed, with an error in a change of 20%, against a bar of 13% and 44% for predicting no change", "least_change_taken_as_resolved": "22%"}, "refractive index": {"bar": "missed, with an error in a change of 11%, against a bar of 3.5% and 22% for predicting no change", "least_change_taken_as_resolved": "13%"}, "mean bond length": {"bar": "missed, with an error in a change of 2.7% among films, against a bar of 2% and 22% for predicting no change", "least_change_taken_as_resolved": "4%"}, "mean coordination number": {"bar": "missed, with an error in a change of 13% (15% among films), against a bar of 10% and 69% for predicting no change", "least_change_taken_as_resolved": "17%"}}, "failed": {"Tauc gap, between like materials": "an error in a change of 29%, against a bar of 9% and 24% for predicting no change"}}, "atoms_in_the_cell": {"Ge": 26, "Se": 74}, "density_g_per_cm3": 4.172, "youngs_modulus_gpa": 12.905, "mean_coordination": 2.52, "mean_bond_length_angstrom": 2.374, "formation_energy_ev_per_atom": -0.148, "bulk_modulus_gpa": 10.256, "shear_modulus_gpa": 5.001, "failures": [], "structure_from_the_learned_potential": {"cubic_cell_side_angstrom": 14.555, "positions_angstrom": {"Ge": [[4.761, 6.165, 7.903], [6.574, 12.711, 8.902], [2.157, 13.35, 2.333], [10.683, 7.778, 0.498], [6.905, 11.691, 5.386], [13.605, 5.342, 1.605], [9.95, 4.076, 11.928], [7.112, 9.517, 13.947], [7.509, 13.961, 11.606], [3.532, 8.252, 14.26], [12.558, 11.0, 9.093], [0.496, 3.698, 10.996], [10.341, 10.812, 0.374], [1.812, 5.287, 2.702], [0.264, 12.267, 5.18], [13.41, 8.257, 7.95], [7.615, 2.962, 14.379], [3.251, 2.069, 2.241], [12.287, 5.604, 10.241], [8.957, 2.399, 6.153], [6.981, 8.05, 5.576], [5.335, 13.691, 3.716], [9.217, 6.0, 5.761], [11.419, 3.7, 4.17], [3.188, 10.181, 11.887], [5.573, 7.638, 11.248]], "Se": [[9.986, 3.494, 14.22], [1.85, 0.673, 0.918], [0.651, 11.595, 1.808], [8.703, 6.41, 0.475], [4.246, 12.922, 8.414], [4.337, 3.396, 0.548], [9.02, 4.362, 7.468], [8.144, 3.046, 10.834], [12.408, 2.629, 6.106], [2.54, 3.276, 12.092], [0.914, 11.854, 7.47], [4.52, 6.468, 13.07], [1.874, 1.161, 9.334], [3.286, 8.456, 2.067], [7.085, 11.719, 10.984], [0.929, 10.416, 3.831], [7.677, 13.418, 3.92], [10.766, 13.853, 10.406], [0.466, 2.98, 8.721], [10.329, 6.352, 11.353], [13.846, 12.971, 8.723], [7.369, 6.101, 4.29], [10.769, 9.285, 13.183], [10.583, 11.465, 10.277], [11.043, 14.053, 1.821], [9.237, 2.847, 3.83], [7.17, 9.815, 4.018], [7.312, 0.356, 9.441], [12.619, 6.586, 14.436], [2.068, 12.181, 11.46], [3.883, 6.4, 2.96], [10.715, 9.383, 2.244], [13.339, 2.423, 12.154], [8.884, 7.988, 6.997], [4.768, 10.337, 13.835], [4.628, 12.327, 5.58], [1.709, 14.063, 4.558], [2.628, 6.131, 8.936], [14.478, 6.51, 3.479], [8.085, 11.594, 0.031], [12.309, 6.107, 7.944], [0.804, 8.197, 6.591], [12.029, 9.95, 7.023], [6.883, 1.245, 6.349], [5.636, 2.588, 7.875], [4.301, 9.276, 10.051], [12.527, 12.888, 5.041], [7.702, 8.48, 11.897], [11.886, 12.578, 0.16], [9.744, 14.323, 12.433], [12.601, 3.261, 2.166], [11.29, 6.051, 4.568], [6.586, 3.814, 12.391], [12.746, 14.502, 3.305], [10.809, 1.012, 6.706], [13.724, 9.192, 10.123], [1.965, 3.272, 3.866], [4.856, 1.431, 3.869], [3.652, 2.475, 10.117], [4.879, 4.31, 6.415], [7.182, 8.011, 1.235], [7.455, 0.616, 0.305], [6.323, 6.004, 9.702], [8.009, 11.493, 7.449], [1.105, 4.884, 0.465], [14.359, 5.948, 11.31], [4.864, 8.196, 6.643], [4.387, 12.597, 1.886], [1.448, 5.981, 6.931], [6.368, 4.155, 1.487], [1.579, 8.913, 13.073], [11.781, 3.074, 10.538], [5.878, 14.542, 13.244], [3.734, 13.62, 10.67]]}}, "structure_relaxed_by_dft": {"cubic_cell_side_angstrom": 14.546, "positions_angstrom": {"Ge": [[4.795, 6.337, 7.959], [6.906, 12.881, 8.79], [1.984, 13.49, 2.525], [10.772, 7.534, 0.358], [6.96, 11.748, 5.289], [13.521, 5.046, 1.403], [9.827, 4.092, 11.79], [7.309, 9.591, 13.933], [7.901, 14.033, 11.563], [3.484, 8.651, 13.978], [12.71, 10.706, 9.229], [14.51, 2.898, 11.659], [10.598, 10.633, 0.376], [1.753, 5.415, 2.549], [0.377, 12.183, 5.455], [13.32, 7.97, 7.887], [7.508, 2.97, 14.379], [3.109, 2.182, 2.392], [12.202, 5.227, 10.098], [8.852, 2.387, 6.121], [6.964, 8.108, 5.484], [5.234, 13.767, 3.725], [9.139, 5.961, 5.658], [11.335, 3.604, 4.096], [3.652, 10.846, 11.753], [5.656, 7.915, 11.162]], "Se": [[9.838, 3.545, 14.122], [1.443, 0.886, 1.259], [0.519, 11.646, 2.085], [8.657, 6.342, 0.365], [4.584, 13.298, 8.34], [4.196, 3.416, 0.614], [8.89, 4.369, 7.39], [7.854, 3.226, 10.842], [12.268, 2.622, 6.103], [2.367, 2.833, 11.776], [1.138, 11.57, 7.647], [4.377, 6.777, 12.873], [1.556, 1.139, 8.768], [2.711, 8.645, 1.657], [7.377, 11.815, 10.857], [1.048, 10.405, 4.011], [7.596, 13.525, 3.818], [11.064, 13.698, 10.355], [13.943, 1.742, 9.564], [10.401, 6.334, 11.246], [14.128, 12.621, 9.044], [7.231, 6.102, 4.248], [10.897, 9.138, 13.114], [10.701, 11.33, 10.317], [11.146, 13.795, 2.002], [9.12, 2.807, 3.787], [7.253, 9.864, 3.916], [7.714, 0.498, 9.404], [12.527, 6.155, 14.135], [2.765, 12.999, 11.507], [3.679, 6.808, 2.703], [10.928, 9.085, 2.168], [13.448, 2.206, 13.521], [8.891, 7.984, 6.872], [5.032, 10.574, 13.841], [4.656, 12.279, 5.545], [1.727, 14.053, 4.831], [2.733, 6.541, 9.128], [14.253, 6.455, 3.185], [8.405, 11.586, 0.067], [12.172, 5.901, 7.818], [0.642, 7.788, 6.43], [12.1, 9.847, 7.088], [6.762, 1.286, 6.404], [5.527, 2.595, 7.945], [4.583, 9.686, 9.928], [12.613, 12.767, 5.327], [7.836, 8.52, 11.897], [12.101, 12.457, 0.268], [10.126, 14.354, 12.387], [12.439, 3.037, 2.078], [11.192, 5.967, 4.441], [6.252, 3.648, 12.475], [12.722, 14.386, 3.579], [10.691, 0.982, 6.661], [13.787, 8.739, 10.087], [2.181, 3.647, 4.042], [4.677, 1.487, 4.038], [2.632, 3.104, 9.459], [4.656, 4.35, 6.612], [7.286, 8.065, 1.197], [7.543, 0.642, 0.408], [6.452, 6.261, 9.659], [8.188, 11.555, 7.286], [1.103, 4.511, 0.447], [14.304, 5.286, 11.124], [4.854, 8.297, 6.563], [4.201, 12.838, 1.85], [1.406, 5.79, 7.357], [6.251, 4.165, 1.509], [1.787, 9.747, 12.737], [11.27, 3.02, 10.221], [6.195, 14.426, 13.197], [4.456, 14.284, 10.534]]}}, "run_times": ["melt and quench on a learned NEP in LAMMPS, and an anneal on PET-MAD-S 1.6, 6 runs (100 atoms): 993 to 1,116 s each on 4 vCPUs (AMD EPYC).", "r²SCAN+rVV10 relaxation in VASP, 6 runs (100 atoms): 371 to 2,393 s each on 16 vCPUs (AMD EPYC, Intel Xeon).", "r²SCAN response to a field in VASP, 4 runs (100 atoms): 1,391 to 3,781 s each on 16 vCPUs (AMD EPYC, Intel Xeon).", "r²SCAN+rVV10 force constants in VASP, 4 runs (100 atoms): 448 to 1,057 s each on 16 vCPUs (AMD EPYC, Intel Xeon).", "r²SCAN+rVV10 elastic constants in VASP, 6 runs (100 atoms): 624 to 1,967 s each on 16 vCPUs (AMD EPYC, Intel Xeon).", "HSE06 levels in VASP, 4 runs (100 atoms): 123 to 212 s each on 16 vCPUs (AMD EPYC, Intel Xeon).", "r²SCAN optical spectrum in VASP, 4 runs (100 atoms): 357 to 948 s each on 16 vCPUs (AMD EPYC, Intel Xeon)."]}